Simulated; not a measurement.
{"formula": "AgMnP2O7", "space_group": "P2_1/c", "property": "effective masses", "method": {"name": "r²SCAN+U without spin–orbit coupling or phonons, as the bare bands' conductivity masses, averaged over each edge's carriers at 300 K", "program": "The DFT code and BoltzTraP2 26.3.1"}, "notes": ["A carrier's mass is the harmonic mean over directions.", "The distance to the next band is the least at one k-point, among the states within 0.1 eV of the edge.", "A density-of-states mass is that of one band with both spins which would hold as many carriers.", "The moments are held in their order, which a real crystal may have lost at 300 K. Another order, even of nearly the same energy, can halve or double a heavy mass.", "These masses can depend strongly on the U, and with the same U two codes differed by a quarter in one of our tests. Real carriers in such a crystal may hop as small polarons, which are left out.", "Coordinates of k are in the reciprocal axes of the conventional cell.", "The remaining notes are on the crystal's structure and ground state.", "In our tests on oxides, the gap in r²SCAN with a U missed measured ones by 0.5 eV on average, and was about as often too wide as too narrow.", "r²SCAN+U can choose the wrong magnetic order, or give one to a crystal that really has none."], "caution": "Some of these results are doubtful; see the notes after them.", "values": {"electron_mass_mₑ": 6.5, "electron_masses_by_direction_mₑ": {"at 11° from the normal to the ab plane": 4.0, "along b": 8.1, "at 11° from a": 11}, "electron_density_of_states_mass_mₑ": 4.1, "effective_density_of_conduction_states_at_300_K_per_cm3": 2.1e+20, "conduction_bottom_at": "Γ", "distance_to_the_next_conduction_band_of_its_spin_eV": 0.0, "distance_to_the_conduction_bottom_of_the_other_spin_eV": 2.24, "hole_mass_mₑ": 4.1, "hole_masses_by_direction_mₑ": {"at 15° from a": 2.2, "along b": 5.7, "at 15° from the normal to the ab plane": 10}, "hole_density_of_states_mass_mₑ": 4.2, "effective_density_of_valence_states_at_300_K_per_cm3": 2.1e+20, "valence_top_at": "near k = (0.08, 0, 0.28)", "distance_to_the_next_valence_band_of_its_spin_eV": 0.0, "distance_to_the_valence_top_of_the_other_spin_eV": 0.32}, "structure": {"cell": {"a": 7.321, "b": 8.099, "c": 9.642, "beta": 113.3}, "sites": [["Ag", "4e", 0.2103, 0.025, 0.1903], ["Mn", "4e", 0.2374, 0.0069, 0.7485], ["P", "4e", 0.1719, 0.7055, 0.9605], ["P", "4e", 0.4226, 0.2392, 0.0379], ["O", "4e", 0.0419, 0.5775, 0.8505], ["O", "4e", 0.1276, 0.6163, 0.4108], ["O", "4e", 0.1844, 0.6865, 0.122], ["O", "4e", 0.2942, 0.199, 0.8731], ["O", "4e", 0.3183, 0.143, 0.6002], ["O", "4e", 0.3867, 0.6629, 0.9609], ["O", "4e", 0.4947, 0.0823, 0.1345]], "relaxed_in": "r²SCAN+U (U = 1.7 eV on Mn)", "starting_structure": "a guess, made by putting other elements into another crystal's structure, and relaxing or resizing it with learned potentials"}, "ground_state": {"method": "r²SCAN+U", "program": "dft", "energy_above_hull_meV_per_atom": 0, "magnetic_order": "ferromagnetic", "kind_of_order_is_decided_in_this_method": false}, "notes_on_the_results": {"notes": ["HSE06 puts the valence top at Γ, so the holes' masses may differ from these.", "The gap of these bands, 1.25 eV, is well under HSE06's, 2.81, but HSE06 can overstate the gaps of such compounds, so either may be the nearer.", "The remaining notes are on the crystal's structure and ground state.", "The magnetic order is undecided, since the lowest states are too close to rank with confidence.", "The gap depends on the order: in r²SCAN+U and on the same k-points, another state, with opposed spins and no net moment, has a gap that is 0.15 eV wider."], "on_the_method": {"known_error": "We have no test on magnets or on bands as narrow as its electrons' and holes', whose masses depend strongly on the functional and the U, and whose real carriers often hop as small polarons."}}, "run_times": {"this_property": ["r²SCAN+U single point with band energies, 10 runs (44 atoms, 72 k-points, spin-polarised): from 30 s (bands at 1 k-point) to 3.0 min (bands at 160 k-points) on 16 vCPUs (AMD EPYC), summing to 20 min.", "BoltzTraP2, band interpolation and Boltzmann transport (44 atoms, 21 bands, 536 irreducible k-points): 6 s on 4 vCPUs (AMD EPYC).", "Together these used 5.3 vCPU-hours."]}}